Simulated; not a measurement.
{"interface": "Mo(110) under a silica sheet that faces it with 2 methyl groups and 2 hydroxyl groups", "series": ["Mo(110) under sheets of methylated silica", "Metals under a silica sheet that faces them with 2 methyl groups and 2 hydroxyl groups"], "model": "One (111) layer of cristobalite, Si8O12 in a cell, with four methyl groups on its far side, stands for a low-k film. It takes the lattice of a slab of four metal layers, of which two are held. A real film is amorphous, porous and thicker, and a deposited metal can react with it.", "method": "Plane-wave PAW calculations in the DFT code, at 0 K and with no zero-point energy, in a cell 30 Å high with a dipole correction, and a smooth cutoff centred on 570 eV. The structures were relaxed in r²SCAN+rVV10, with 3×3 k-points and 0.25 eV of Gaussian smearing. The values are single points on those, at that lattice. The functionals have 4×4 or 5×5 k-points and 0.2 eV of Gaussian smearing, extrapolated to none, and a search for lower electronic states. The RPA is on PBEsol's orbitals, without spin, on 3×3 k-points with 0.1 eV of Fermi–Dirac smearing and a screening cutoff of 200 eV.", "search": "The learned potential PET-MAD and D3 relaxed 96 random starts of the sheet on the metal, and 48 of the free one. r²SCAN+rVV10 then relaxed 5 and 4 of the low forms in which the sheet stayed whole, and the lowest of each counts. No reaction of the groups was searched for.", "known_errors": "With 2×2 k-points, or a screening cutoff of 150 eV, the RPA's values moved by up to 0.014 J/m² (4%) in three cases on Ru, and by up to 0.026 (14%) in two on Cu. Finer runs than ours didn't finish. With a methylated sheet raised by 4.5 Å, on Ru and on Cu, it gave within 0.003 J/m² of zero. In five cases another random search moved r²SCAN+rVV10's value by under 1% in four, and by 0.04 J/m² (14%) in one. One sheet lacks the dispersion of a thicker film's deeper layers, so its works are probably low.", "lab_check": "This sort has had no lab check, as a brief search found no measured work of adhesion on a low-k film. The nearest value that we have, compared after ours were known, is 0.8 J/m² for solid Cu on SiO2 at 500 °C (Furuya 1995, doi:10.1063/1.360604, from its abstract). For Cu under the hydroxylated sheet the RPA is 82% below that, and r²SCAN+rVV10 63%, though that silica's surface groups are unknown to us.", "doubts": ["Some of these results are doubtful; see the notes after them."], "result": {"quantity": "the work of adhesion, in J/m²", "about": "It's against the bare metal and the free sheet, each relaxed on that lattice. In each method the sheet was also raised rigidly by 0.2 and 0.5 Å, and the work is the largest on a parabola through those three points, within that range, so a rise of 0 means there or closer.", "values": {"r²SCAN+rVV10": 0.292, "r²SCAN": 0.065, "rev-vdW-DF2": 0.217, "RPBE+D4": 0.331, "RPA": 0.126}, "rise_of_the_sheet_A": {"r²SCAN+rVV10": 0.0, "r²SCAN": 0.09, "rev-vdW-DF2": 0.0, "RPBE+D4": 0.0, "RPA": 0.1}}, "r²SCAN+rVV10": {"area_A2": 83.8, "shortest_distance_to_the_metal_A": {"C": 2.85, "H": 2.35, "O": 2.37, "Si": 3.77}, "work_function_eV": {"bare": 4.76, "covered, which includes the sheet's own dipole": 2.94}, "free_sheets_vacuum_level_on_its_far_side_less_its_near_sides_eV": -0.5, "bader_charge_of_the_sheet_e": -0.39}, "structure": {"about": "Relaxed in r²SCAN+rVV10, in Å.", "cell": [[5.445, 7.7, 0.0], [-7.26, 5.133, 0.0], [0.0, 0.0, 30.0]], "atoms": ["Mo -3.630 2.567 7.500", "Mo -4.537 1.283 9.723", "Mo -5.433 -0.006 11.968", "Mo -6.324 -1.286 14.068", "Mo -4.537 5.133 7.500", "Mo -5.445 3.850 9.723", "Mo -6.349 2.564 11.941", "Mo -7.267 1.305 14.106", "Mo 0.000 -0.000 7.500", "Mo -0.907 -1.283 9.723", "Mo -1.829 -2.557 11.963", "Mo -2.702 -3.861 14.039", "Mo -0.907 2.567 7.500", "Mo -1.815 1.283 9.723", "Mo -2.725 0.006 11.955", "Mo -3.670 -1.272 14.214", "Mo -1.815 5.133 7.500", "Mo -2.722 3.850 9.723", "Mo -3.633 2.571 11.962", "Mo -4.551 1.273 14.057", "Mo -2.722 7.700 7.500", "Mo -3.630 6.417 9.723", "Mo -4.537 5.128 11.949", "Mo -5.436 3.835 14.158", "Mo 1.815 2.567 7.500", "Mo 0.907 1.283 9.723", "Mo 0.004 0.003 11.955", "Mo -0.905 -1.280 14.020", "Mo 0.907 5.133 7.500", "Mo 0.000 3.850 9.723", "Mo -0.903 2.565 11.946", "Mo -1.811 1.280 14.139", "Mo 0.000 7.700 7.500", "Mo -0.907 6.417 9.723", "Mo -1.824 5.141 11.966", "Mo -2.716 3.862 14.040", "Mo -0.907 10.267 7.500", "Mo -1.815 8.983 9.723", "Mo -2.721 7.702 11.955", "Mo -3.619 6.414 14.190", "Mo 3.630 5.133 7.500", "Mo 2.722 3.850 9.723", "Mo 1.824 2.553 11.959", "Mo 0.910 1.300 14.041", "Mo 2.722 7.700 7.500", "Mo 1.815 6.417 9.723", "Mo 0.900 5.133 11.957", "Mo 0.002 3.840 14.105", "Si -1.521 1.562 18.812", "Si -3.272 4.013 19.734", "O -2.186 2.816 19.608", "O 0.069 1.790 18.593", "O -1.659 0.273 19.795", "C -2.298 1.340 17.164", "H -1.789 0.530 16.617", "H -2.157 2.282 16.609", "H -3.366 1.115 17.192", "C -3.021 4.901 21.328", "H -3.157 4.226 22.176", "H -2.017 5.325 21.390", "H -3.737 5.720 21.427", "Si -5.884 3.061 18.515", "Si -8.722 3.798 19.857", "O -7.369 3.319 19.110", "O -4.794 3.439 19.672", "O -5.684 1.484 18.171", "C -5.656 4.052 16.988", "H -4.653 3.893 16.561", "H -5.803 5.118 17.166", "H -6.441 3.706 16.280", "C -8.691 3.251 21.613", "H -8.574 2.167 21.681", "H -7.849 3.711 22.135", "H -9.606 3.532 22.136", "Si 1.637 5.593 17.892", "Si -0.432 7.739 18.883", "O 0.417 6.626 18.054", "O 2.710 5.708 19.092", "O 1.137 4.060 17.912", "O 2.361 5.968 16.464", "H 3.146 5.419 16.199", "C 0.134 7.783 20.638", "H 1.173 8.119 20.691", "H -0.472 8.472 21.229", "H 0.076 6.795 21.100", "Si -3.244 6.587 18.153", "Si -6.006 7.955 18.971", "O -4.599 7.165 18.809", "O -2.013 7.388 18.816", "O -3.076 5.013 18.458", "O -3.277 6.764 16.529", "H -3.114 7.685 16.177", "C -6.190 8.518 20.719", "H -6.238 7.654 21.387", "H -5.363 9.152 21.035", "H -7.122 9.076 20.841"]}, "notes_on_the_results": {"doubts": ["In RPBE+D4 the DFT code warned of dispersion_reference_change.", "In RPA the DFT code warned of large_rpa_mesh_correction."]}, "run_times": ["r²SCAN+rVV10 relaxation of a bulk crystal, in the DFT code (2 atoms): 9 s on 8 vCPUs (AMD EPYC).", "r²SCAN+rVV10 relaxation, in the DFT code (48 atoms): 11 s on one H200.", "relaxations with the learned potential PET-MAD and D3, and not DFT, 2 runs (48 to 96 atoms): 233 to 948 s each on 16 vCPUs (AMD EPYC).", "r²SCAN+rVV10 relaxation, in the DFT code, 9 runs (48 to 96 atoms): 33 to 326 s each on 16 vCPUs (AMD EPYC).", "r²SCAN+rVV10 single point, in the DFT code, 6 runs (48 to 96 atoms): 11 to 49 s each on one H200.", "r²SCAN single point, in the DFT code, 5 runs (48 to 96 atoms): 11 to 44 s each on one H200.", "rev-vdW-DF2 single point, in the DFT code, 5 runs (48 to 96 atoms): 12 to 32 s each on one H200.", "RPBE+D4 single point, in the DFT code, 5 runs (48 to 96 atoms): 9 to 28 s each on one H200.", "RPA@PBEsol single point, in the DFT code, 5 runs (48 to 96 atoms): 69 to 465 s each on one H200."]}